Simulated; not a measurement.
{"formula": "C8H8CuN6O4", "space_group": "P2_1/c", "property": "electric field gradients and quadrupole couplings", "method": {"name": "r²SCAN+rVV10", "program": "dft", "known_error": "In our tests on 74 crystals, none a known magnet or with a U, 83 quadrupole couplings lay typically 10% from the measured ones, but small ones can be far off, and in four salts with nearly degenerate d orbitals Fe's Mössbauer splittings were mostly 1.6 to 3 times too large."}, "notes": ["The gradients are for atoms at rest. Vzz is the tensor's principal value of largest size. A coupling is the size of eQVzz/h, for the isotope's tabulated quadrupole moment Q (Stone, IAEA, INDC(NDS)-0833, 2021). A site's number counts its element's sites in the structure's order.", "The gradients are those of the magnetic state, whose order, uneven filling of the orbitals or slight distortion can give a site a gradient or an asymmetry that the structure's symmetry forbids. Where it makes a site's atoms differ, the largest is given. An NQR line leaves out the hyperfine field of that order, which would split it.", "Our tests had no ²H, and no ¹⁴N in a molecule. Where water or a CH₃, NH₃ or NH₄ group turns, a measured coupling is an average, and can be far smaller.", "The remaining notes are on the crystal's structure and ground state.", "Without a U, the gap in r²SCAN+rVV10 of a compound with moments on an open d shell can be several times too narrow.", "r²SCAN+rVV10 can choose the wrong magnetic order, or give one to a crystal that really has none."], "caution": "Some of these results are doubtful; see the notes after them.", "values": {"sites": {"Cu": {"Vzz_1e21_V_per_m2": 4.52, "asymmetry": 0.49, "Vzz_axis": "towards a neighbouring N", "isotope": "63Cu", "quadrupole_coupling_size_MHz": 24.0, "highest_NQR_line_MHz": 12.5}, "C1": {"Vzz_1e21_V_per_m2": -1.8, "asymmetry": 1.0}, "C2": {"Vzz_1e21_V_per_m2": -3.53, "asymmetry": 0.02}, "C3": {"Vzz_1e21_V_per_m2": -3.09, "asymmetry": 0.48}, "C4": {"Vzz_1e21_V_per_m2": 5.23, "asymmetry": 0.07}, "O1": {"Vzz_1e21_V_per_m2": -21.5, "asymmetry": 0.67, "isotope": "17O", "quadrupole_coupling_size_MHz": 13.3, "highest_NQR_line_MHz": 3.72}, "O2": {"Vzz_1e21_V_per_m2": 16.1, "asymmetry": 0.53, "isotope": "17O", "quadrupole_coupling_size_MHz": 9.99, "highest_NQR_line_MHz": 2.86}, "N1": {"Vzz_1e21_V_per_m2": -8.24, "asymmetry": 0.08, "isotope": "14N", "quadrupole_coupling_size_MHz": 4.07, "highest_NQR_line_MHz": 3.14}, "N2": {"Vzz_1e21_V_per_m2": 3.87, "asymmetry": 0.39, "isotope": "14N", "quadrupole_coupling_size_MHz": 1.91, "highest_NQR_line_MHz": 1.62}, "N3": {"Vzz_1e21_V_per_m2": -7.36, "asymmetry": 0.4, "isotope": "14N", "quadrupole_coupling_size_MHz": 3.64, "highest_NQR_line_MHz": 3.09}, "H1": {"Vzz_1e21_V_per_m2": 3.41, "asymmetry": 0.08, "isotope": "2H", "quadrupole_coupling_size_MHz": 0.236, "highest_NQR_line_MHz": 0.181}, "H2": {"Vzz_1e21_V_per_m2": 2.69, "asymmetry": 0.09, "isotope": "2H", "quadrupole_coupling_size_MHz": 0.186, "highest_NQR_line_MHz": 0.144}, "H3": {"Vzz_1e21_V_per_m2": 2.7, "asymmetry": 0.1, "isotope": "2H", "quadrupole_coupling_size_MHz": 0.186, "highest_NQR_line_MHz": 0.144}, "H4": {"Vzz_1e21_V_per_m2": 2.77, "asymmetry": 0.08, "isotope": "2H", "quadrupole_coupling_size_MHz": 0.191, "highest_NQR_line_MHz": 0.147}}}, "structure": {"cell": {"a": 11.605, "b": 6.434, "c": 7.395, "beta": 106.19}, "sites": [["Cu", "2a", 0, 0, 0], ["C", "4e", 0.17, 0.0381, 0.8003], ["C", "4e", 0.2283, 0.0453, 0.6579], ["C", "4e", 0.2332, 0.5144, 0.494], ["C", "4e", 0.4211, 0.5672, 0.7159], ["O", "4e", 0.0116, 0.6507, 0.8774], ["O", "4e", 0.351, 0.5345, 0.5242], ["N", "4e", 0.054, 0.0836, 0.7744], ["N", "4e", 0.1725, 0.5289, 0.6145], ["N", "4e", 0.2784, 0.0432, 0.5423], ["H", "4e", 0.2164, 0.5488, 0.7531], ["H", "4e", 0.3945, 0.7116, 0.7703], ["H", "4e", 0.4088, 0.0628, 0.3033], ["H", "4e", 0.4865, 0.0759, 0.7891]], "relaxed_in": "r²SCAN+rVV10", "starting_structure": "a measured one from the Crystallography Open Database"}, "ground_state": {"method": "r²SCAN+rVV10", "program": "dft", "energy_above_hull_meV_per_atom": 421, "magnetic_order": "ferromagnetic", "kind_of_order_is_decided_in_this_method": false}, "notes_on_the_results": {"notes": ["By Löwdin's projections, Cu's d orbitals hold 9.35 electrons, and dxy + dx²−y² − (dxz + dyz)/2 − dz² is +0.21, with z along the axis of Vzz. These counts move charge from anions to cations, so they compare only between sites with like neighbours, and to about 0.03 electron. A positive imbalance makes Vzz more positive, but uneven p orbitals, which aren't counted, often outweigh it.", "Where the asymmetry is near 1, Vzz's sign and axis say little.", "The remaining notes are on the crystal's structure and ground state.", "Its volume ends 6% smaller than in the measured structure from which it began. The calculation leaves out thermal and zero-point expansion.", "The magnetic order is undecided, since the lowest states are too close to rank with confidence.", "The gap depends on the order: in r²SCAN+rVV10 and on the same k-points, another state, with opposed spins and no net moment, has a gap that is 0.10 eV wider."]}, "run_times": {"this_property": ["r²SCAN+rVV10 single point with electric field gradients (54 atoms, 96 k-points, spin-polarised): 82 s on 16 vCPUs (AMD EPYC).", "r²SCAN+rVV10 single point (54 atoms, 96 k-points, spin-polarised): 87 s on 16 vCPUs (AMD EPYC).", "Together these used 45 vCPU-minutes."]}}